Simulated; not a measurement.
{"formula": "V2W5Mo", "space_group": "Pbam", "property": "relaxed structure and formation energy", "method": {"name": "r²SCAN", "program": "dft", "known_error": "On alloys and other crystals with few anions or none in our tests, it missed measured formation enthalpies by 0.05 eV per atom and volumes by 1.5% on average. Its competing phases and elements may have used any of our builds. Put on one zero, their energies agreed within 0.13 meV per atom in nine of ten, but about one magnetic run in fifty ended in another state."}, "notes": ["A learned potential took the relaxation's first steps, and DFT finished it. No distortion of lower symmetry was looked for, except any that an order of spins or orbitals brings, so the crystal may be unstable against one.", "The values with spin–orbit coupling rest on a further run, with no atom moved. All the others leave it out.", "The hull is built from a list of measured and predicted phases of these elements, in the same method. Most of those were relaxed by a learned potential and then loosely by DFT, which in a few left the potential's cell as it was.", "In our tests the cohesive energies of 22 transition metals missed by 0.4 eV per atom on average, and a compound carries its elements' errors in proportion.", "The states at the Fermi level are averaged over about 0.1 eV.", "A label such as W1 counts that element's sites, in the structure's order.", "The formation energy is relative to bcc V, bcc W and bcc Mo.", "Our list of phases has no other structure of this formula, so none was compared."], "structure": {"cell": {"a": 6.243, "b": 12.472, "c": 3.123}, "sites": [["V", "4g", 0.2492, 0.3753, 0], ["W", "2b", 0, 0, 0.5], ["W", "4g", 0.2495, 0.6248, 0], ["W", "4h", 0.0004, 0.7505, 0.5], ["Mo", "2d", 0, 0.5, 0.5]], "relaxed_in": "r²SCAN", "before_relaxation": {"source": "a calculated one from the Alexandria database", "space_group": "Pbam", "cell": {"a": 6.274, "b": 12.549, "c": 3.146}, "sites": [["V", "4g", 0.2493, 0.3753, 0], ["W", "2b", 0, 0, 0.5], ["W", "4g", 0.2493, 0.6248, 0], ["W", "4h", 0.0002, 0.7506, 0.5], ["Mo", "2d", 0, 0.5, 0.5]]}}, "values": {"formation_energy_eV_per_atom": -0.085, "energy_above_hull_meV_per_atom": 12, "cohesive_energy_eV_per_atom": 6.94, "band_gap_eV": 0.0, "states_at_fermi_level_per_eV_per_atom": 0.38, "unenhanced_sommerfeld_coefficient_mJ_per_K2_per_mol_of_atoms": 0.89, "density_g_per_cm3": 15.26, "volume_Å3_per_atom": 15.2, "magnetic_order": "none", "formation_energy_with_spin_orbit_eV_per_atom": -0.075, "band_gap_with_spin_orbit_eV": 0.0, "states_at_fermi_level_with_spin_orbit_per_eV_per_atom": 0.38, "dimensions_of_bonding": 3, "is_polar": false, "nearest_neighbours_Å": {"V–Mo": 2.7, "V–W": 2.7, "W–Mo": 2.7, "W–W": 2.7}, "neighbours": {"V": "2 Mo at 2.70 Å, 10 W (6 at 2.70 to 2.71 and 4 at 3.11 to 3.13 Å) and 2 V at 3.12 Å", "W1": "8 W (4 at 2.70, 2 at 3.11 and 2 at 3.12 Å), 4 V at 2.70 Å and 2 Mo at 3.12 Å", "W2": "2 Mo at 2.70 Å, 8 W (6 at 2.70 and 2 at 3.12 Å) and 4 V (2 at 3.11, 1 at 3.12 and 1 at 3.13 Å)", "W3": "4 V (2 at 2.70 and 2 at 2.71 Å), 9 W (4 at 2.70, 1 at 3.11 and 4 at 3.12 Å) and 1 Mo at 3.12 Å", "Mo": "4 V at 2.70 Å, 8 W (4 at 2.70 and 4 at 3.12 Å) and 2 Mo at 3.12 Å"}, "lowest_mixture_of_other_formulas": [{"formula": "V2W7", "space_group": "P-3m1", "share_of_atoms": 0.562, "formation_energy_eV_per_atom": -0.087, "structure_is_by_analogy": true}, {"formula": "VW3", "space_group": "Fm-3m", "share_of_atoms": 0.25, "formation_energy_eV_per_atom": -0.092, "structure_is_from": "the Materials Project"}, {"formula": "VMo2", "space_group": "I4/mmm", "share_of_atoms": 0.188, "formation_energy_eV_per_atom": -0.131, "structure_is_from": "Alexandria"}], "energy_above_that_mixture_meV_per_atom": 12}, "notes_on_the_results": {"notes": ["The relaxed crystal is itself among the listed phases, one from Alexandria.", "No lower state came from starting with parallel or opposed spins."]}, "run_times": {"relaxation_and_ground_state": ["The learned potential PET-OMat, first guess at the structure, which DFT may not use (16 atoms): 8 s on 4 vCPUs (AMD EPYC).", "r²SCAN single point, 3 runs (16 atoms): from 21 s (128 k-points, light settings) to 27 s (36 k-points, spin-polarised) on 4 vCPUs (Intel Xeon), summing to 73 s.", "r²SCAN single point, 9 runs: from 16 s (16 atoms, 128 k-points, spin-polarised, light settings) to 42 s (32 atoms, 64 k-points, spin-polarised, light settings) on 16 vCPUs, summing to 3.9 min.", "r²SCAN relaxation, 2 runs (16 atoms, 4 steps): 16 s (360 k-points) and 38 s (144 k-points) on 16 vCPUs.", "r²SCAN single point with band energies (16 atoms, 210 k-points, bands at 187 k-points): 34 s on 16 vCPUs (Intel Xeon).", "r²SCAN single point with density of states (16 atoms, 135 k-points, 1,080-point k-mesh for the density of states): 21 s on 16 vCPUs (Intel Xeon).", "r²SCAN+SOC single point with density of states (16 atoms, 135 k-points, 1,080-point k-mesh for the density of states): 89 s on 16 vCPUs (Intel Xeon).", "Together these used 2.0 vCPU-hours."]}}